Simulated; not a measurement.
{"formula": "YbTaO4", "space_group": "P2/c", "property": "refractive index and optical absorption", "method": {"name": "r²SCAN by independent particles, moved to HSE06's gap, without excitons, local fields, phonons or spin–orbit coupling", "program": "dft", "known_error": "We have no test on compounds of ytterbium, and in our tests on 54 other crystals with direct gaps over 1.2 eV, it missed the refractive index measured below the gap by 3% on average."}, "notes": ["Spin–orbit coupling, which is left out, splits a partly filled f shell, and may change the gap and this spectrum markedly.", "The onsets share the error of HSE06's gap. We have no test on such magnets, and in our tests on 44 magnetic insulators of 3d metals HSE06 missed the measured gap by 0.7 eV on average.", "The remaining notes are on the crystal's structure and ground state.", "r²SCAN binds trivalent Yb too weakly, by about 0.6 eV for each Yb atom beyond its usual error, and divalent YbCl₂ by 0.4, in our tests against measurement. It also puts Yb's filled 4f levels too high, which narrows the gap of a compound of divalent Yb or closes it.", "Beside the open 4f shell of trivalent Ce, Eu or Yb, the gap in r²SCAN usually opens at the 4f levels, and was 4 to 8 times too narrow in our tests on five oxides.", "With spin–orbit coupling a gap in r²SCAN is usually too narrow, so it needn't be nearer the real one than the gap without.", "r²SCAN can choose the wrong magnetic order, or give one to a crystal that really has none."], "caution": "Some of these results are doubtful; see the notes after them.", "values": {"refractive_index_at_long_wavelengths": 1.95, "electronic_permittivity": 3.79, "refractive_index_at_589_nm": 1.97, "refractive_index_at_589_nm_by_polarisation": {"at 15° from c": 1.93, "along b": 1.96, "at 22° from a": 2.02}, "birefringence_at_long_wavelengths": 0.086, "birefringence_at_589_nm": 0.09, "abbe_number": 60, "onset_of_direct_absorption_at_1_per_μm_eV": 4.63, "onset_above_band_gap_eV": 0.01, "onset_of_direct_absorption_at_10_per_μm_eV": 5.39, "direct_absorption_at_589_nm_per_μm": 0, "efficiency_of_an_ideal_solar_cell_0.5_μm_thick_by_direct_absorption_percent": 0.0}, "structure": {"cell": {"a": 5.073, "b": 5.389, "c": 5.248, "beta": 96.17}, "sites": [["Yb", "2e", 0, 0.2346, 0.25], ["Ta", "2f", 0.5, 0.6994, 0.25], ["O", "4g", 0.2502, 0.0778, 0.5942], ["O", "4g", 0.2656, 0.4379, 0.9923]], "relaxed_in": "r²SCAN", "starting_structure": "a calculated one from the Materials Project"}, "ground_state": {"method": "r²SCAN", "program": "dft", "energy_above_hull_meV_per_atom": 0, "magnetic_order": "ferromagnetic", "kind_of_order_is_decided_in_this_method": false}, "notes_on_the_results": {"notes": ["The shift to HSE06's gap, of 3.64 eV, is probably set by d or f levels. It would then be false for the other transitions, and this spectrum far from the real one.", "Every transition is moved up by 3.64 eV, which makes the least direct gap 4.61 eV, as in HSE06. That is also its band gap.", "The transition across r²SCAN's least direct gap, at Γ, is weak: its Kane energy 2|p|²/m is 0.01 eV, as a mean over polarisations. No transition at that point up to 3.0 eV higher has a mean Kane energy of 1 eV.", "The polarisations' onsets lie close together: their spread, from where one reaches 1 per μm to where all do, is 0.04 eV.", "Up to 12 eV, the mean ε₂, smoothed, has peaks of 0.47 at 4.8 eV, 0.74 at 5.5 eV and 4.6 at 9.5 eV.", "The shift exceeds the gap that it corrects, so the strength of the absorption near the edge is uncertain. Where that absorption is strong, the index is uncertain too, even at long wavelengths. In a magnet one shift for all transitions is crude, and those within an ion's own shell, which colour many such crystals, are missing. r²SCAN misplaces the f levels of Yb, so the transitions from or to them are unreliable.", "The remaining notes are on the crystal's structure and ground state.", "The magnetic order is undecided, since the lowest states are too close to rank with confidence.", "The gap depends on the order: in r²SCAN and on the same k-points, another state, with opposed spins and no net moment, has a gap that is 0.11 eV wider."]}, "run_times": {"this_property": ["HSE06 single point with band energies (12 atoms, 54 k-points, bands at 12 k-points, spin-polarised): 5.2 min on 16 vCPUs (AMD EPYC).", "r²SCAN single point with independent-particle optics, 2 runs (12 atoms, 288 k-points, spin-polarised): 52 s (1 k-point for the optics, 36 empty bands) and 3.4 min (53 empty bands) on 16 vCPUs (AMD EPYC).", "Together these used 2.5 vCPU-hours."]}}